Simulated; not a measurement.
{"material": "amorphous Ti₁O₁.₇₁N₀.₁₉ on 4H-SiC", "family": "amorphous insulators on GaN and silicon carbide", "design": {"channel": "4H-SiC", "host": "Ti", "guest": null, "share": 0.3, "nitrogen": 0.1}, "what": "one cell of amorphous Ti₁O₁.₇₁N₀.₁₉", "formula": "Ti36N6O63", "method": "Quenched from the melt with the learned potential PET-MAD, which also gave the vibrations, and relaxed with its cell in r²SCAN (our DFT code). The gap with vibrations is from one snapshot, so its difference from the gap at rest is noisy. A gap is at Γ. It passes over one filled level for every 20 anions, and up to as many empty ones that are spread over fewer than ten atoms. Our DFT code is version 0.2.0, and VASP is version 6.6.1, in our patched build r10. PET-MAD gives forces in two ways, as the gradient of its energy and by a quicker direct prediction, which needn't agree with it. This cell was quenched with the gradient, and the glasses in the method's own check against measurements with the direct forces. The optical permittivity is from r²SCAN in VASP.", "check_against_measurements": {"summary": "Barriers for holes were compared with 18 photoemission values from three groups, mostly of simple oxides on GaN. A change of insulator within one group's values was 0.63 eV off, against 1.03 eV for predicting no change, but among the metal oxides alone it was hardly better than predicting no change. Barriers for electrons failed the same check (1.6 eV off, no better than no change), and oxynitrides, the interface's own dipole and the other properties are unchecked.", "properties": {"barrier for holes": {"bar": "missed, with an error in a change of 0.63 eV, where 0.5 was allowed and predicting no change gives 1.03", "least_change_taken_as_resolved": "0.65 eV"}}, "failed": {"barrier for electrons": "an error in a change of 1.63 eV, against a bar of 0.50 and 1.60 for predicting no change"}}, "known_limit": "Against 12 measured cases on GaN and SiC, ten of this method's conduction edges were within about 0.8 eV, as often high as low. MgO's was about 3 eV too low, and that of an oxide of Al and Ti 1.5 eV too high. So a change in the barrier for electrons between insulators was no better than predicting none.", "caveats": ["By our own rule, a cell is partly crystallised if its cations' strongest Bragg peak is over half a perfect crystal's. Glassy ones have 0.15 to 0.4 of it, and some lie between.", "The hybrid's gaps of these glasses can miss those of real films by about 2 eV either way. Silica's is 9.9 eV against a measured 8.9 (Afanas'ev and Stesmans, 2000), and MgO's barriers on GaN are 2.3 eV for holes and 0.1 for electrons, against a measured 1.2 and 2.8 (Supardan and colleagues, 2019)."], "quench_ps": 13.8, "partly_crystallised": false, "density_g_cm3": 3.248, "optical_permittivity_zz": 4.869, "gap_ev": {"r2scan": 2.793, "hse06": 3.808, "dielectric_dependent_pbe0": 4.186, "dielectric_dependent_pbe0_with_vibrations": 4.025}, "cations": {"Ti": {"anions_around": 5.167, "median_bond_angstrom": 1.907}}, "largest_force_left_ev_angstrom": 0.046, "structure_from_learned_potential": {"lattice_angstrom": [[11.277, 0.0, 0.0], [0.0, 11.277, 0.0], [0.0, 0.0, 11.277]], "sites_fractional": [["O", 0.5863, 0.7869, 0.417], ["O", 0.9385, 0.4782, 0.4912], ["O", 0.7216, 0.568, 0.6302], ["O", 0.2529, 0.7326, 0.9882], ["O", 0.8612, 0.0851, 0.2131], ["O", 0.0532, 0.1945, 0.0222], ["Ti", 0.7085, 0.167, 0.2764], ["Ti", 0.4193, 0.307, 0.3306], ["Ti", 0.6355, 0.1695, 0.9968], ["O", 0.3092, 0.0429, 0.8497], ["Ti", 0.7847, 0.3911, 0.9874], ["O", 0.2529, 0.001, 0.6234], ["N", 0.7848, 0.4977, 0.8625], ["Ti", 0.185, 0.6692, 0.8648], ["Ti", 0.0997, 0.0547, 0.3766], ["O", 0.4227, 0.2417, 0.5008], ["Ti", 0.6273, 0.8992, 0.5459], ["O", 0.8785, 0.9827, 0.6971], ["O", 0.0621, 0.9272, 0.8184], ["O", 0.4891, 0.8732, 0.9327], ["Ti", 0.353, 0.3139, 0.0667], ["Ti", 0.7893, 0.9537, 0.1308], ["Ti", 0.8692, 0.6065, 0.581], ["O", 0.0094, 0.6926, 0.8669], ["N", 0.5611, 0.2128, 0.3262], ["O", 0.0877, 0.6618, 0.3327], ["Ti", 0.4956, 0.609, 0.4234], ["O", 0.2695, 0.3032, 0.9052], ["O", 0.7726, 0.9223, 0.4942], ["N", 0.4632, 0.5852, 0.586], ["Ti", 0.2212, 0.7203, 0.3882], ["O", 0.2032, 0.6482, 0.5353], ["O", 0.1985, 0.3725, 0.1008], ["O", 0.3198, 0.2285, 0.2162], ["Ti", 0.1034, 0.3344, 0.9485], ["O", 0.4686, 0.1786, 0.0302], ["Ti", 0.4358, 0.0364, 0.9341], ["N", 0.6085, 0.2921, 0.6202], ["O", 0.8375, 0.6705, 0.4273], ["Ti", 0.2691, 0.9395, 0.2103], ["O", 0.5195, 0.4351, 0.7666], ["O", 0.5101, 0.006, 0.4878], ["O", 0.4692, 0.6486, 0.0574], ["Ti", 0.3621, 0.4252, 0.8266], ["Ti", 0.2487, 0.2741, 0.5272], ["Ti", 0.96, 0.5364, 0.8646], ["Ti", 0.9699, 0.3369, 0.6579], ["O", 0.6691, 0.0707, 0.6222], ["O", 0.5031, 0.4399, 0.4222], ["O", 0.6039, 0.5967, 0.272], ["Ti", 0.5834, 0.1731, 0.4936], ["O", 0.4447, 0.4051, 0.1936], ["Ti", 0.5386, 0.91, 0.3044], ["Ti", 0.9222, 0.8478, 0.7805], ["O", 0.9124, 0.7435, 0.6569], ["O", 0.2295, 0.1208, 0.4428], ["O", 0.7847, 0.8366, 0.872], ["O", 0.7261, 0.2622, 0.8878], ["N", 0.2477, 0.7798, 0.7501], ["O", 0.0285, 0.3086, 0.8046], ["O", 0.1104, 0.9876, 0.2088], ["O", 0.9445, 0.4163, 0.0017], ["Ti", 0.7531, 0.6757, 0.2871], ["Ti", 0.6518, 0.538, 0.7727], ["O", 0.7763, 0.8054, 0.1937], ["O", 0.4315, 0.4327, 0.9794], ["O", 0.3294, 0.3635, 0.6607], ["O", 0.5145, 0.8343, 0.1764], ["O", 0.6614, 0.0074, 0.2592], ["O", 0.3406, 0.9666, 0.0698], ["Ti", 0.003, 0.0851, 0.126], ["Ti", 0.6825, 0.1983, 0.7267], ["O", 0.6011, 0.667, 0.8504], ["O", 0.3638, 0.8112, 0.5245], ["O", 0.043, 0.4255, 0.272], ["O", 0.3584, 0.6317, 0.3535], ["O", 0.9278, 0.9647, 0.0473], ["O", 0.9591, 0.5058, 0.7031], ["Ti", 0.3247, 0.6807, 0.6327], ["O", 0.8521, 0.5687, 0.2284], ["O", 0.1229, 0.5034, 0.8992], ["Ti", 0.3289, 0.9644, 0.4883], ["O", 0.6803, 0.0185, 0.0256], ["Ti", 0.5382, 0.5248, 0.1308], ["O", 0.3074, 0.5707, 0.7853], ["O", 0.1934, 0.8992, 0.3957], ["O", 0.2844, 0.7851, 0.2051], ["O", 0.9817, 0.0517, 0.4771], ["O", 0.0927, 0.2844, 0.5761], ["Ti", 0.4763, 0.4067, 0.59], ["Ti", 0.3934, 0.7857, 0.0602], ["Ti", 0.2106, 0.9376, 0.7657], ["Ti", 0.9699, 0.5449, 0.3428], ["O", 0.7134, 0.2492, 0.1183], ["Ti", 0.162, 0.3189, 0.2579], ["O", 0.6717, 0.4778, 0.0673], ["O", 0.3888, 0.9831, 0.3151], ["O", 0.5664, 0.1059, 0.8412], ["O", 0.7524, 0.1673, 0.4333], ["O", 0.6002, 0.844, 0.6922], ["Ti", 0.6269, 0.822, 0.8472], ["O", 0.8449, 0.2249, 0.6574], ["Ti", 0.8425, 0.0576, 0.5633], ["N", 0.255, 0.3602, 0.3935], ["O", 0.0657, 0.1865, 0.2762]]}, "structure_after_r2scan": {"lattice_angstrom": [[11.232, -0.227, 0.116], [-0.227, 11.172, 0.263], [0.116, 0.263, 11.481]], "sites_fractional": [["O", 0.5801, 0.7913, 0.4236], ["O", 0.9347, 0.4651, 0.503], ["O", 0.7221, 0.5734, 0.6325], ["O", 0.2562, 0.7276, 0.9893], ["O", 0.8605, 0.0935, 0.2041], ["O", 0.058, 0.1896, 0.0193], ["Ti", 0.7098, 0.1747, 0.2732], ["Ti", 0.4219, 0.3116, 0.3274], ["Ti", 0.6315, 0.1695, 0.9897], ["O", 0.3066, 0.04, 0.8494], ["Ti", 0.7772, 0.3918, 0.9912], ["O", 0.2683, 0.0134, 0.6215], ["N", 0.7818, 0.5046, 0.8634], ["Ti", 0.187, 0.6677, 0.8681], ["Ti", 0.099, 0.0459, 0.3755], ["O", 0.4234, 0.2398, 0.4972], ["Ti", 0.6189, 0.9008, 0.5491], ["O", 0.8736, 0.9826, 0.6955], ["O", 0.0619, 0.9285, 0.8069], ["O", 0.4857, 0.8696, 0.9357], ["Ti", 0.3537, 0.3166, 0.0637], ["Ti", 0.7847, 0.9607, 0.13], ["Ti", 0.8735, 0.6081, 0.5857], ["O", 0.0111, 0.6917, 0.8641], ["N", 0.5671, 0.2264, 0.3243], ["O", 0.0899, 0.6511, 0.3457], ["Ti", 0.4971, 0.6174, 0.4292], ["O", 0.265, 0.3018, 0.9034], ["O", 0.7669, 0.9239, 0.4995], ["N", 0.4629, 0.5873, 0.587], ["Ti", 0.222, 0.7173, 0.4012], ["O", 0.2007, 0.6414, 0.5474], ["O", 0.203, 0.372, 0.0991], ["O", 0.3252, 0.2311, 0.2177], ["Ti", 0.0987, 0.3317, 0.9374], ["O", 0.4644, 0.1779, 0.0219], ["Ti", 0.4317, 0.0323, 0.9331], ["N", 0.6105, 0.2922, 0.6127], ["O", 0.8485, 0.6675, 0.4317], ["Ti", 0.2666, 0.9341, 0.2106], ["O", 0.5213, 0.4278, 0.7593], ["O", 0.5095, 0.0106, 0.4824], ["O", 0.4711, 0.6469, 0.0687], ["Ti", 0.363, 0.4226, 0.8227], ["Ti", 0.2508, 0.2689, 0.5231], ["Ti", 0.9572, 0.5344, 0.8602], ["Ti", 0.9712, 0.3431, 0.6464], ["O", 0.6642, 0.0728, 0.6209], ["O", 0.5017, 0.4472, 0.4237], ["O", 0.616, 0.6049, 0.2834], ["Ti", 0.5866, 0.1769, 0.4909], ["O", 0.4499, 0.4118, 0.1873], ["Ti", 0.536, 0.9093, 0.3043], ["Ti", 0.9199, 0.8465, 0.7777], ["O", 0.9135, 0.7459, 0.6566], ["O", 0.2277, 0.1174, 0.4365], ["O", 0.7793, 0.8291, 0.8686], ["O", 0.719, 0.2696, 0.8805], ["N", 0.2514, 0.7816, 0.7511], ["O", 0.0263, 0.3148, 0.8004], ["O", 0.1073, 0.9776, 0.2136], ["O", 0.9367, 0.4082, 0.9973], ["Ti", 0.7702, 0.6754, 0.2934], ["Ti", 0.6499, 0.539, 0.7746], ["O", 0.7787, 0.8123, 0.2039], ["O", 0.4329, 0.4317, 0.9669], ["O", 0.3289, 0.3611, 0.6541], ["O", 0.5119, 0.8357, 0.1799], ["O", 0.658, 0.0156, 0.2558], ["O", 0.3395, 0.9633, 0.0704], ["Ti", 0.0064, 0.0808, 0.1278], ["Ti", 0.68, 0.1993, 0.723], ["O", 0.5892, 0.6599, 0.8519], ["O", 0.3609, 0.8141, 0.527], ["O", 0.0427, 0.4151, 0.2801], ["O", 0.3595, 0.6406, 0.3616], ["O", 0.9264, 0.9635, 0.0512], ["O", 0.9633, 0.5105, 0.7014], ["Ti", 0.3246, 0.6786, 0.6373], ["O", 0.8636, 0.5672, 0.2368], ["O", 0.1201, 0.5039, 0.9022], ["Ti", 0.3302, 0.9683, 0.4849], ["O", 0.6791, 0.0186, 0.0217], ["Ti", 0.5545, 0.5375, 0.1483], ["O", 0.3063, 0.5698, 0.7846], ["O", 0.1905, 0.8933, 0.4021], ["O", 0.2769, 0.7793, 0.2075], ["O", 0.9795, 0.05, 0.4761], ["O", 0.0934, 0.2805, 0.5766], ["Ti", 0.4773, 0.4045, 0.5872], ["Ti", 0.3906, 0.7807, 0.0667], ["Ti", 0.214, 0.9403, 0.7589], ["Ti", 0.9734, 0.5313, 0.3516], ["O", 0.7085, 0.2529, 0.1064], ["Ti", 0.1656, 0.3171, 0.255], ["O", 0.6828, 0.4916, 0.077], ["O", 0.3867, 0.98, 0.3127], ["O", 0.5655, 0.1037, 0.8385], ["O", 0.7535, 0.1665, 0.4279], ["O", 0.5912, 0.8422, 0.6958], ["Ti", 0.6202, 0.8166, 0.8481], ["O", 0.8451, 0.2269, 0.6522], ["Ti", 0.8405, 0.0606, 0.5627], ["N", 0.2574, 0.3593, 0.3903], ["O", 0.0712, 0.1787, 0.2699]]}, "run_times": ["r²SCAN and HSE06 on the channel's crystal in our DFT code (8 atoms): 8 s on 16 vCPUs (Intel Xeon).", "melt and quench of the insulator on the channel with PET-MAD, 10 runs (278 atoms): 992 to 1,793 s each on 16 vCPUs (AMD EPYC, Intel Xeon).", "r²SCAN relaxation of the stack in our DFT code, 10 runs (374 atoms): 241 to 903 s each on 16 vCPUs (AMD EPYC, Intel Xeon).", "melt, quench and vibrations of the glass with PET-MAD, on its energy's gradient, 6 runs (105 atoms): 2,239 to 2,509 s each on 4 vCPUs (AMD EPYC).", "r²SCAN relaxation of the glass in our DFT code, 6 runs (105 atoms): 143 to 423 s each on 16 vCPUs (AMD EPYC).", "levels of the glass in our DFT code, once with HSE06 and twice with dielectric-dependent PBE0, 6 runs (105 atoms): 266 to 446 s each on 16 vCPUs (AMD EPYC, Intel Xeon)."]}